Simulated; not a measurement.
{"formula": "Cu(NH3)2Cl2", "space_group": "Cmcm", "property": "magnetic ground state among collinear orders", "method": {"name": "r²SCAN+rVV10", "program": "dft", "known_error": "On insulators without a U in our tests, it told rightly whether a magnet has a net moment or is an antiferromagnet in 124 of 135, missed measured ordered moments by 0.4 μB on average, and gave an order to 9 of 22 that really have none. Its competing phases and elements may have used one too. Put on one zero, their energies agreed within 0.13 meV per atom in nine of ten, but about one magnetic run in fifty ended in another state."}, "notes": ["The moments are spins alone, and a site's is that within a sphere whose radius is about 0.4 of its atom's shortest bond.", "A label such as Cl1 counts that element's sites, in the structure's order.", "r²SCAN binds monovalent Cu in halides too weakly against divalent Cu and the metal, by 0.3 to 0.5 eV for each Cu atom in our tests against measurement. So it makes the real CuCl, CuBr and CuI unstable, and halides with less Cu too stable.", "Without a U, the gap in r²SCAN+rVV10 of a compound with moments on an open d shell can be several times too narrow."], "caution": "Some of these results are doubtful; see the notes after them.", "values": {"magnetic_order": "antiferromagnetic", "kind_of_order_is_decided_in_this_method": true, "net_moment_μB_per_formula_unit": 0.0, "site_moments_μB": {"Cu": [0.61, -0.61], "Cl1": [0.07, -0.07], "Cl2": [0.09, -0.09]}, "list_of_orders": [{"order": "the ground state's order (spins opposed in none of the Cu–Cu pairs at 3.68 Å, all at 5.61 Å, none at 5.67 Å and all at 6.56 Å)", "energy_meV_per_magnetic_atom": -8.8}, {"order": "spins opposed in half of the Cu–Cu pairs at 3.68 Å, half at 5.61 Å, all at 5.67 Å and all at 6.56 Å", "energy_meV_per_magnetic_atom": -8.2}, {"order": "spins opposed in all of the Cu–Cu pairs at 3.68 Å, none at 5.61 Å, none at 5.67 Å and all at 6.56 Å", "energy_meV_per_magnetic_atom": -8.1}, {"order": "spins opposed in none of the Cu–Cu pairs at 3.68 Å, half at 5.61 Å, none at 5.67 Å and half at 6.56 Å", "energy_meV_per_magnetic_atom": -5.0}, {"order": "parallel spins", "energy_meV_per_magnetic_atom": 0}]}, "structure": {"cell": {"a": 7.608, "b": 10.649, "c": 5.683}, "sites": [["Cu", "4c", 0, 0.1099, 0.25], ["N", "8g", 0.2423, 0.6092, 0.25], ["H", "8g", 0.1956, 0.5193, 0.25], ["H", "16h", 0.1907, 0.3472, 0.6056], ["Cl", "4c", 0, 0.3337, 0.25], ["Cl", "4c", 0, 0.888, 0.25]], "relaxed_in": "r²SCAN+rVV10", "starting_structure": "a measured one from the Crystallography Open Database"}, "ground_state": {"method": "r²SCAN+rVV10", "program": "dft", "energy_above_hull_meV_per_atom": 30}, "notes_on_the_results": {"notes": ["By their coarse meshes of k-points, the list's energies can be several meV off.", "Spins are parallel out to 3.68 Å, and opposed in all of the Cu–Cu pairs at 5.61 Å and in none at 5.68 Å. The spins form alternating (100) layers, 3.8 Å apart. The pairs that Cl bridges at over 140° are Cu–Cl–Cu at 5.68 Å (179°), all parallel.", "This is the lowest state found from ten collinear starts. The list's distances and energies, per Cu, are from rougher runs with fewer k-points, on the structure relaxed from parallel spins. With the two compared states relaxed and with the full k-points, this state lies 9.0 meV per Cu below parallel spins. The list leaves out further states, from −4.3 up."]}}